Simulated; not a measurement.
{"formula": "C6H8Cl2N4S2", "space_group": "P2_1/c", "property": "refractive index and optical absorption", "method": {"name": "r²SCAN+rVV10 by independent particles, moved to HSE06's gap, without excitons, local fields, phonons or spin–orbit coupling", "program": "dft", "known_error": "In our tests on three crystals of molecules or rare-gas atoms the refractive index was 6 to 9% too high, partly because their relaxed cells are denser than the measured ones."}, "notes": ["Local fields, which are strong in a molecule or a molecular ion, would lower the index most along its bonds, and can halve the birefringence.", "The onsets rest on HSE06's gap, which is too narrow in such crystals, and leave out excitons, which lower a real edge and so take back much of that error, or reverse it. In our two tests, that gap lay 0.3 and 0.4 eV above the measured edge of absorption.", "Coordinates of k are in the reciprocal axes of the conventional cell.", "The remaining notes are on the crystal's structure and ground state.", "In a crystal of molecules, the gap in r²SCAN+rVV10 was typically 35 to 45% narrower than by G₀W₀ in our tests."], "values": {"refractive_index_at_long_wavelengths": 1.91, "electronic_permittivity": 3.64, "refractive_index_at_589_nm": 1.98, "refractive_index_at_589_nm_by_polarisation": {"at 49° from a": 1.68, "at 40° from c": 2.1, "along b": 2.14}, "birefringence_at_long_wavelengths": 0.383, "birefringence_at_589_nm": 0.458, "abbe_number": 15, "onset_of_direct_absorption_at_1_per_μm_eV": 3.73, "onset_above_band_gap_eV": 0.22, "onset_of_direct_absorption_at_10_per_μm_eV": 3.75, "direct_absorption_at_589_nm_per_μm": 0, "efficiency_of_an_ideal_solar_cell_0.5_μm_thick_by_direct_absorption_percent": 0.4}, "structure": {"cell": {"a": 4.739, "b": 9.107, "c": 11.778, "beta": 99.59}, "sites": [["C", "4e", 0.0285, 0.2062, 0.1048], ["C", "4e", 0.0424, 0.0753, 0.51], ["C", "4e", 0.2296, 0.1544, 0.4591], ["H", "4e", 0.0446, 0.0125, 0.1882], ["H", "4e", 0.1997, 0.6447, 0.2734], ["H", "4e", 0.2137, 0.6204, 0.8573], ["H", "4e", 0.3476, 0.1216, 0.3924], ["N", "4e", 0.0526, 0.6127, 0.3221], ["N", "4e", 0.0729, 0.6568, 0.9097], ["S", "4e", 0.2665, 0.1682, 0.0122], ["Cl", "4e", 0.4245, 0.6325, 0.7148]], "relaxed_in": "r²SCAN+rVV10", "starting_structure": "a measured one from the Crystallography Open Database"}, "ground_state": {"method": "r²SCAN+rVV10", "program": "dft", "energy_above_hull_meV_per_atom": 169, "magnetic_order": "none"}, "notes_on_the_results": {"notes": ["Every transition is moved up by 0.75 eV, which makes the least direct gap 3.73 eV, as in HSE06. The band gap in HSE06 is 3.51 eV, and without phonons nothing is absorbed between the two.", "The transition across r²SCAN+rVV10's least direct gap, at a point near k = (0.5, 0.25, 0), is allowed: its Kane energy 2|p|²/m is 1.63 eV, as a mean over polarisations. That is summed over the 2 transitions within about 0.03 eV of the lowest.", "Some polarisation reaches 1 per μm at 3.73 eV, and at 3.81 eV all of them do, a spread of 0.08 eV. The first polarisation lies along b and the last at 32° from c, 90° apart.", "Up to 11 eV, the mean ε₂, smoothed by 0.1 eV, has peaks of 5.6 at 4.0 eV, 3.3 at 5.5 eV, 3.2 at 6.5 eV and 2.2 at 8.4 eV.", "The remaining notes are on the crystal's structure and ground state.", "Its volume ends 5% smaller than in the measured structure from which it began. The calculation leaves out thermal and zero-point expansion."]}, "run_times": {"this_property": ["HSE06 single point with band energies (44 atoms, 20 k-points, bands at 9 k-points): 20 s on 16 vCPUs (AMD EPYC).", "r²SCAN+rVV10 single point with independent-particle optics (44 atoms, 45 k-points, 193 bands, k·p interpolation between the k-points): 18 s on 16 vCPUs (AMD EPYC).", "r²SCAN+rVV10 single point with independent-particle optics (44 atoms, 45 k-points, 1 k-point for the optics, 65 empty bands): 25 s on 16 vCPUs (AMD EPYC).", "Together these used 17 vCPU-minutes."]}}